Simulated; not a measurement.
{"formula": "S2BrCl", "space_group": "P1", "property": "relaxed structure and formation energy", "method": {"name": "r²SCAN+rVV10", "program": "dft", "known_error": "On crystals of molecules or chains in our tests, it missed measured formation enthalpies by 0.07 eV per atom and volumes by 3% on average. Its competing phases and elements may have used any of our builds. Put on one zero, their energies agreed within 0.13 meV per atom in nine of ten, but about one magnetic run in fifty ended in another state."}, "notes": ["The hull is built from a list of measured and predicted phases of these elements, in the same method. Most of those were relaxed by a learned potential and then loosely by DFT, which in a few left the potential's cell as it was.", "The cohesive energy is relative to free atoms, and not to free molecules.", "A label such as S1 counts that element's sites, in the structure's order.", "Our list of phases has no other structure of this formula, so none was compared.", "In a crystal of molecules, the gap in r²SCAN+rVV10 was typically 35 to 45% narrower than by G₀W₀ in our tests."], "caution": "Some of these results are doubtful; see the notes after them.", "structure": {"cell": {"a": 4.081, "b": 7.398, "c": 7.911, "alpha": 89.05, "beta": 83.23, "gamma": 89.24}, "sites": [["S", "1a", 0, 0, 0], ["S", "1a", 0.149, 0.5501, 0.6596], ["S", "1a", 0.4522, 0.6855, 0.5013], ["S", "1a", 0.6876, 0.1467, 0.1416], ["Br", "1a", 0.5544, 0.9564, 0.6102], ["Br", "1a", 0.9427, 0.3134, 0.3288], ["Cl", "1a", 0.0527, 0.7476, 0.1168], ["Cl", "1a", 0.4045, 0.3913, 0.8272]], "relaxed_in": "r²SCAN+rVV10", "before_relaxation": {"source": "a calculated one from the Alexandria database", "space_group": "P1", "cell": {"a": 4.751, "b": 7.537, "c": 8.845, "alpha": 89.14, "beta": 85.84, "gamma": 87.33}, "sites": [["S", "1a", 0, 0, 0], ["S", "1a", 0.2023, 0.5378, 0.6239], ["S", "1a", 0.4415, 0.6875, 0.497], ["S", "1a", 0.739, 0.1643, 0.1092], ["Br", "1a", 0.4924, 0.9527, 0.6096], ["Br", "1a", 0.9541, 0.307, 0.2939], ["Cl", "1a", 0.0126, 0.7526, 0.1115], ["Cl", "1a", 0.443, 0.3894, 0.7781]]}}, "values": {"formation_energy_eV_per_atom": -0.134, "energy_above_hull_meV_per_atom": 25, "cohesive_energy_eV_per_atom": 2.37, "band_gap_eV": 2.15, "gap_is_direct": true, "least_direct_gap_eV": 2.15, "density_g_per_cm3": 2.51, "volume_Å3_per_atom": 29.64, "magnetic_order": "none", "dimensions_of_bonding": 0, "is_polar": true, "nearest_neighbours_Å": {"S–S": 1.93, "S–Cl": 2.09, "S–Br": 2.26}, "neighbours": {"S1 and S2": "1 S at 1.93 Å and 1 Cl at 2.09 to 2.11 Å (S–S–Cl 110 to 111°)", "S3 and S4": "1 S at 1.93 Å and 1 Br at 2.26 to 2.29 Å (S–S–Br 110 to 112°)", "Br1 and Br2": "1 S at 2.26 to 2.29 Å", "Cl1 and Cl2": "1 S at 2.09 to 2.11 Å"}, "lowest_mixture_of_other_formulas": [{"formula": "S2Br2", "space_group": "Aea2", "share_of_atoms": 0.5, "formation_energy_eV_per_atom": -0.05, "structure_is_from": "the Materials Project"}, {"formula": "S2Cl2", "space_group": "Fdd2", "share_of_atoms": 0.5, "formation_energy_eV_per_atom": -0.269, "structure_is_from": "the Materials Project"}], "energy_above_that_mixture_meV_per_atom": 25}, "notes_on_the_results": {"notes": ["DFT reaches this structure both by itself and after a learned potential has taken the relaxation's first steps. No distortion of lower symmetry was looked for, except any that an order of spins or orbitals brings, so the crystal may be unstable against one.", "The crystal's relaxation moved far from the starting structure.", "The strongest bonds, judged by their lengths, form separate S₂BrCl groups, and the shortest contact between those is S–S at 3.34 Å.", "The formation energy is relative to orthorhombic S₈, solid Br₂ and Cl₂ molecules.", "No moments survive from a start with parallel spins.", "The band gap is direct, at Γ. The conduction bands are as low at a point near k = (0, 0.23, −0.01), to within 0.01 eV. Here k is in the reciprocal axes of the conventional cell."]}, "run_times": {"relaxation_and_ground_state": ["The learned potential PET-MAD, first guess at the structure, which DFT may not use (8 atoms): 12 s on 4 vCPUs (AMD EPYC).", "r²SCAN+rVV10 single point, 2 runs (8 atoms, spin-polarised): 24 s (40 k-points) and 24 s (36 k-points) on 4 vCPUs (Intel Xeon).", "r²SCAN+rVV10 relaxation, 5 runs (8 atoms): from 6 s (36 k-points, 7 steps) to 19 s (40 k-points, 14 steps) on 16 vCPUs, summing to 62 s.", "r²SCAN+rVV10 single point with band energies (8 atoms, 48 k-points, bands at 143 k-points): 11 s on 16 vCPUs (Intel Xeon).", "r²SCAN+rVV10 single point with band energies (8 atoms, 48 k-points, bands at 30 k-points): 15 s on 4 vCPUs (Intel Xeon).", "Together these used 24 vCPU-minutes."]}}